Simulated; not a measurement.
{"formula": "Sr2TiO4", "space_group": "I4/mmm", "property": "point defect", "of": {"defect": "O vacancy", "site": ["O", "4e", 0, 0, 0.1579]}, "method": {"name": "DD-RSH-CAM supercell at one k-point, with the atoms held where r²SCAN left them after a search in PBEsol, and corrected for its size", "program": "VASP 6.6.1, with our DFT code for the band gap and the permittivities, and pydefect 0.10.1 for the correction", "known_error": "Seven anion vacancies' levels were 0.2 eV from measured ones on average."}, "notes": ["Charges from +2 to 0 were calculated, in a supercell of 63 atoms whose images lie 10.4 Å apart. There, at one mean-value k-point, away from Γ, VASP relaxed five defect structures with PBEsol, and then, with r²SCAN, the best at each charge that the defect held. A relaxation stops, often at its first step in the second functional, once it is predicted to gain under 4 meV more in the first or 8 meV in the second, and that gain is counted. One that runs out of steps may have up to 50 meV left. The size correction (after Kumagai and Oba) uses a static permittivity of 19 to 80 by axis. Of two sites it is on the one that is lowest at a charge of +2, by 0.06 eV in PBEsol. Its other charges were started only there, and on another site its levels may differ.", "VASP then ran DD-RSH-CAM on three of the defect's structures and on the perfect cell, with the atoms held. Those are the states that were stable in r²SCAN or might become so, and the hybrid hasn't tested any other charge. The valence-band top is the perfect cell's highest level, moved by r²SCAN's step from its k-point to the true top, and the gap of 4.8 eV is DD-RSH-CAM's by our DFT code. DD-RSH-CAM's share of exact exchange falls from 100% at short range to 22% at long range, which is the inverse of the crystal's electronic permittivity, and is half way between at 0.3 Å. Where a band edge is made of d levels whose shell isn't full, DD-RSH-CAM's gap can be far too wide: by 1 to 3 eV in the monoxides from MnO to NiO (Liu et al., 2020, J. Phys.: Condens. Matter 32, 015502). In our tests it is 0.7 eV too wide in TiO₂, whose shell is empty, and in LiCoO₂, whose cobalt has no moment, it is 6.5 eV where HSE06 gives 4.2.", "The remaining notes are on the crystal's structure and ground state.", "The gap in r²SCAN is typically 20 to 30% too narrow, by our tests."], "caution": "Some of these results are doubtful; see the notes after them.", "structure": {"cell": {"a": 3.889, "c": 12.584}, "sites": [["Sr", "4e", 0, 0, 0.3547], ["Ti", "2a", 0, 0, 0], ["O", "4c", 0, 0.5, 0], ["O", "4e", 0, 0, 0.1579]], "relaxed_in": "r²SCAN", "starting_structure": "a measured one from the Crystallography Open Database"}, "values": {"host_band_gap_eV": 4.83, "stable_charges": [2, 0], "further_charges_may_be_stable": true, "transition_levels": [{"charges": "+2/0", "above_valence_band_eV": 4.35, "below_conduction_band_eV": 0.48}]}, "ground_state": {"method": "r²SCAN", "program": "our DFT code", "energy_above_hull_meV_per_atom": 0, "magnetic_order": "none"}, "notes_on_the_results": {"notes": ["As the Fermi level rises through the gap, the defect's charge goes from +2 to 0. (+2/0) lies 4.35 eV above the valence-band top and 0.48 eV below the conduction-band bottom. It takes more than one electron at once (negative U), and there the charge +1 lies 0.20 eV higher. No negative state was found to be stable in the gap.", "Counting from the valence-band top, the study from r²SCAN's energies, in HSE06's gap of 3.5 eV, has (+2/+1) shallow, about 0.015 eV from the conduction-band bottom by a hydrogen-like model; (+1/0) shallow, under 0.01 eV from the conduction-band bottom by a hydrogen-like model.", "At a charge of +2, its nearest Ti (at first 1.99 Å away) moves about 0.2 Å outwards. At a charge of 0, its nearest Ti (at first 1.99 Å away) moves about 0.15 Å outwards.", "At a charge of 0, DD-RSH-CAM leaves a force of 0.7 eV/Å, net of any in the perfect cell, on an atom, so that state might gain up to some tenths of an eV by relaxing.", "No run was made at a negative charge, since the search stops where PBEsol shows no level of the defect's own for more electrons, so such a state isn't ruled out.", "The remaining notes are on the crystal's structure and ground state.", "Learned potentials relaxed some other structures of this formula and put them higher, and DFT didn't calculate them, so one may still be lower."]}, "run_times": {"this_property": ["Our DFT code, r²SCAN DFPT permittivity and Born charges with their ground state (7 atoms, 147 k-points, further k-points of its own for the field's response): 12 s on 4 vCPUs (Intel Xeon 6975P-C).", "Our DFT code, RPA@r²SCAN dielectric matrix at one q-point with its ground state (7 atoms, 9 k-points, 854 empty bands, 150 eV screening cutoff): 9 s on 4 vCPUs (AMD EPYC).", "Our DFT code, DD-RSH-CAM single point (7 atoms, 147 k-points): 16 s on 16 vCPUs (AMD EPYC).", "Our DFT code, DD-RSH-CAM's screened stand-in single point with band energies (7 atoms, 147 k-points, bands at 4 k-points): 43 s on 16 vCPUs (AMD EPYC).", "Our DFT code, r²SCAN single point (7 atoms, 100 k-points): 4 s on 4 vCPUs (Intel Xeon 6975P-C).", "Our DFT code, HSE06 single point with band energies (7 atoms, 147 k-points, bands at 4 k-points): 29 s on 16 vCPUs (AMD EPYC).", "Our DFT code, r²SCAN single point with band energies (7 atoms, 243 k-points, bands at 4 k-points): 5 s on 4 vCPUs (AMD EPYC).", "Our DFT code, r²SCAN DFPT Γ-point phonons, permittivity and Born charges with their ground state (7 atoms, 147 k-points, further k-points of its own for the field's response): 22 s on 4 vCPUs (Intel Xeon 6975P-C).", "pydefect, finite-size charge corrections, 8 runs: 2 to 4 s each on 4 vCPUs (AMD EPYC), summing to 21 s.", "Its runs, timed or not, include those on the perfect crystal, and the semilocal search for the defect's structures."]}}